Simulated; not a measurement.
{"formula": "Cu3VTe4", "space_group": "P-43m", "property": "pair of antisites", "of": {"defect": "Cu and V on each other's sites", "charge": 0}, "method": {"name": "r²SCAN+rVV10 supercell, relaxed in a fixed cell", "program": "dft", "known_error": "It wasn't checked against measurement; in our tests larger cells changed it by up to 0.52 eV, and may change it by more where the two atoms aren't neighbours or leave their sites."}, "notes": ["Two nearby atoms of unlike elements, from among Cu, Te and V, were exchanged in a supercell of 64 atoms that repeats every 11.7 Å, and all atoms were relaxed in the fixed cell.", "Only the neutral defect was calculated, though in a crystal with a gap a charged one may cost less.", "The values leave out spin–orbit coupling.", "The remaining notes are on the crystal's structure and ground state.", "r²SCAN+rVV10 puts Cu's and Ag's filled d levels too high, so such a compound's gap is typically 0.6 to 1.1 eV too narrow, and can close."], "values": {"energy_to_exchange_two_nearby_atoms_eV": 2.24}, "structure": {"cell": {"a": 5.846}, "sites": [["Cu", "3c", 0, 0.5, 0.5], ["V", "1b", 0.5, 0.5, 0.5], ["Te", "4e", 0.2467, 0.2467, 0.2467]], "relaxed_in": "r²SCAN+rVV10", "starting_structure": "a calculated one from the Materials Project"}, "ground_state": {"method": "r²SCAN+rVV10", "program": "dft", "energy_above_hull_meV_per_atom": 0, "magnetic_order": "none"}, "notes_on_the_results": {"notes": ["The cheapest pair that stays exchanged is Cu–V (2.92 Å), whose exchange takes 2.24 eV.", "The mean distance to the atoms that were nearest to each site goes from 2.54 to 2.56 Å with V on Cu's site (4 Te) and from 2.56 to 2.61 Å with Cu on V's site (4 Te).", "The crystal's gap in r²SCAN+rVV10 is 0.73 eV, and the swap leaves 2.0 empty states about 0.1 eV above the valence band. Further empty levels lie down to about 0.1 eV under the conduction band.", "A learned potential (PET-OMat) gave DFT its first guesses, and found no other low minimum by pushing the atoms around this pair, leaving aside any in which it goes back. Also relaxed: Cu–Te (4.88 Å) from its first guess, 3.29 eV higher; Cu–Te (4.88 Å) from a pushed guess, 3.32 eV higher; Cu–Te (4.83 Å) from a pushed guess, 3.61 eV higher; Cu–Te (4.83 Å) from its first guess, 3.63 eV higher. Cu–Te (2.54 Å) and Te–V (2.56 Å) don't count, since on relaxing one of the two atoms goes back to its own site. But the exchange of Cu–Te (2.54 Å) then leaves another defect, with an atom of Cu 2.8 Å from the nearest Cu site. That takes only about 1.0 eV, on the relaxation's k-points and with no further check, so the crystal may disorder more easily than its swap suggests. A further pair was relaxed only with that potential, which puts Te–V (4.84 Å) higher, though it can misrank them."]}, "run_times": {"this_property": ["The learned potential PET-OMat, relaxations of a supercell with an antisite pair, 2 runs (64 atoms, 3 defect positions): 56 to 77 s each on 16 vCPUs.", "r²SCAN+rVV10 relaxation in a fixed cell, 2 runs (64 atoms, 2×2×2 k-mesh): 3.0 min (7 steps) and 5.8 min (21 steps) on 4 vCPUs (Intel Xeon).", "r²SCAN+rVV10 relaxation in a fixed cell, 10 runs (64 atoms, 2×2×2 k-mesh): from 54 s (5 steps) to 3.6 min (spin-polarised, 8 steps) on 16 vCPUs, summing to 19 min.", "r²SCAN+rVV10 relaxation in a fixed cell, 2 runs (64 atoms, 2×2×2 k-mesh): 5 s (5 steps) and 11 s (spin-polarised, 8 steps) on one H100 GPU.", "r²SCAN+rVV10 single point, 2 runs (64 atoms, 2×2×2 k-mesh, spin-polarised): 5 s each on one H100 GPU.", "r²SCAN+rVV10 single point, 4 runs: from 3 s (8 atoms, 4×4×4 k-mesh) to 6.8 min (64 atoms, 2×2×2 k-mesh, spin-polarised) on 4 vCPUs, summing to 12 min.", "r²SCAN+rVV10 single point, 6 runs (64 atoms): from 90 s (32 k-points) to 5.8 min (32 k-points, spin-polarised) on 16 vCPUs, summing to 18 min.", "Together these used 12 vCPU-hours and 27 s of an H100.", "Its runs, timed or not, include those on the perfect crystal."]}}